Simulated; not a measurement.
{"formula": "ErMg2", "space_group": "P6_3/mmc", "property": "relaxed structure and formation energy", "method": {"name": "r²SCAN", "program": "our DFT code", "known_error": "On compounds of trivalent lanthanides with 4f in the core in our tests, it missed measured volumes by 1.5% and five formation enthalpies by 0.1 eV per atom on average. Its competing phases and elements may have used one too. Put on one zero, their energies agreed within 0.13 meV per atom in nine of ten, but about one magnetic run in fifty ended in another state."}, "notes": ["A learned potential took the relaxation's first steps, and DFT finished it. No distortion of lower symmetry was looked for, except any that an order of spins or orbitals brings, so the crystal may be unstable against one.", "The hull is built from a list of measured and predicted phases of these elements, in the same method. Most of those were relaxed by a learned potential and then loosely by DFT, which in a few left the potential's cell as it was.", "The states at the Fermi level are averaged over about 0.1 eV.", "A label such as Mg1 counts that element's sites, in the structure's order.", "The formation energy is relative to hcp Er (taken without spin, though weak 5d moments would lower it by about 20 meV per atom) and hcp Mg.", "Er is calculated as trivalent, with its 4f electrons held in the core, so their moment and levels are left out. Its PAW file is pslibrary's, regenerated with an added f projector that was set by agreement with VASP.", "Holding 4f in the core leaves false steps in formation energy from one lanthanide to the next. The energy above the hull mostly cancels these steps. A frozen 4f shell overstates the lanthanides' contraction. In our r²SCAN tests against measured cells, insulators' volumes were typically 2% too large with Pr or Nd and 1 to 2% too small with Dy to Tm, against 0.5% too large with Y, La or Lu."], "structure": {"cell": {"a": 5.997, "c": 9.763}, "sites": [["Er", "4f", "1/3", "2/3", 0.0638], ["Mg", "2a", 0, 0, 0], ["Mg", "6h", 0.829, 0.658, 0.25]], "relaxed_in": "r²SCAN", "before_relaxation": {"source": "a measured one from the Crystallography Open Database", "space_group": "P6_3/mmc", "cell": {"a": 6, "c": 9.7}, "sites": [["Er", "4f", "1/3", "2/3", 0.063], ["Mg", "2a", 0, 0, 0], ["Mg", "6h", 0.833, 0.666, 0.25]]}}, "values": {"formation_energy_eV_per_atom": -0.084, "energy_above_hull_meV_per_atom": 0, "band_gap_eV": 0.0, "states_at_fermi_level_per_eV_per_atom": 0.84, "unenhanced_sommerfeld_coefficient_mJ_per_K2_per_mol_of_atoms": 1.99, "density_g_per_cm3": 4.72, "volume_Å3_per_atom": 25.34, "magnetic_order_without_4f_moments": "none", "dimensions_of_bonding": 3, "is_polar": false, "nearest_neighbours_Å": {"Mg–Mg": 2.92, "Er–Mg": 3.5}, "neighbours": {"Er": "12 Mg (3 at 3.50, 6 at 3.51 and 3 at 3.52 Å) and 4 Er (1 at 3.64 and 3 at 3.68 Å)", "Mg1": "6 Mg at 3.02 Å and 6 Er at 3.52 Å [icosahedron]", "Mg2": "6 Mg (2 at 2.92, 2 at 3.02 and 2 at 3.08 Å) and 6 Er (2 at 3.50 and 4 at 3.51 Å) [icosahedron]"}, "lowest_mixture_of_other_formulas": [{"formula": "ErMg3", "space_group": "Fm-3m", "share_of_atoms": 0.667, "formation_energy_eV_per_atom": -0.071, "structure_is_from": "the Materials Project"}, {"formula": "ErMg", "space_group": "Pm-3m", "share_of_atoms": 0.333, "formation_energy_eV_per_atom": -0.086, "structure_is_from": "the Materials Project"}], "energy_above_that_mixture_meV_per_atom": -8}, "measured": ["Measured at an unlisted temperature: a = 6.000 Å and c = 9.700 Å (Dopovidi Akademii Nauk Ukrains'koi RSR, page 766, 1964; COD 1524755). The relaxed volume is 0.6% larger. In the measured cell, the relaxed fractional coordinates put every atom within 0.05 Å of its measured place.", "The measured magnetic order is ferromagnetic, at 3.7 K, by neutron diffraction, on a powder (Loidl et al., Journal of Applied Physics, 1981). The calculation holds the 4f electrons of Er in the core, and so leaves out their moments.", "The measured direction of the moments is along c, at 3.7 K, by neutron diffraction, on a powder (Loidl et al., Journal of Applied Physics, 1981). The calculation holds the 4f electrons of Er in the core, and so leaves out their moments.", "A real order can be non-collinear, or repeat over a longer distance than any of the few arrangements that are calculated.", "Measured: volume 25.20 Å³/atom (diffraction)."], "notes_on_the_results": {"notes": ["Another structure of this formula, one from the Materials Project in space group Fd-3m, lies 2 meV per atom above the crystal, which counts as a tie, and has nearly the same volume.", "The relaxed crystal is itself among the listed phases, one from the Materials Project, and the Materials Project or the COD lists a sample in its space group.", "No lower state came from starting with parallel or opposed spins."]}, "run_times": {"relaxation_and_ground_state": ["Our DFT code, r²SCAN single point, 12 runs (12 atoms): from 8 s (144 k-points, light settings) to 29 s (48 k-points, spin-polarised) on 4 vCPUs (AMD EPYC), summing to 4.2 min.", "Our DFT code, r²SCAN single point, 4 runs (24 atoms, 72 k-points, spin-polarised, light settings): 15 to 17 s each on 16 vCPUs (AMD EPYC), summing to 64 s.", "Our DFT code, r²SCAN relaxation (12 atoms, 196 k-points, 5 steps): 10 s on 16 vCPUs (AMD EPYC).", "Our DFT code, r²SCAN single point with band energies (12 atoms, 196 k-points, bands at 88 k-points): 12 s on 16 vCPUs (AMD EPYC).", "Together these used 40 vCPU-minutes."]}}